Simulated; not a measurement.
{"formula": "LaGaO3", "space_group": "Imma", "property": "electric field gradients and quadrupole couplings", "method": {"name": "r²SCAN", "program": "dft", "known_error": "In our tests on 74 crystals, 83 quadrupole couplings of various elements lay typically 10% from the measured ones, and within 25% four times in five, though small ones can be far off."}, "notes": ["The gradients are for atoms at rest. Vzz is the tensor's principal value of largest size. A coupling is the size of eQVzz/h, for the isotope's tabulated quadrupole moment Q (Stone, IAEA, INDC(NDS)-0833, 2021). A site's number counts its element's sites in the structure's order.", "The remaining notes are on the crystal's structure and ground state.", "A measured crystal that otherwise matches it is reported with a distortion to a lower symmetry, which the calculated one lacks.", "The gap in r²SCAN is typically 20 to 30% too narrow, by our tests."], "values": {"sites": {"La": {"Vzz_1e21_V_per_m2": -9.63, "asymmetry": 0.69, "isotope": "139La", "quadrupole_coupling_size_MHz": 47.9, "highest_NQR_line_MHz": 9.75}, "Ga": {"Vzz_1e21_V_per_m2": -0.56, "asymmetry": 0.12, "Vzz_axis": "at 44° to its shortest bond (to O)", "isotope": "69Ga", "quadrupole_coupling_size_MHz": 2.32, "highest_NQR_line_MHz": 1.16}, "O1": {"Vzz_1e21_V_per_m2": 5.5, "asymmetry": 0.25, "isotope": "17O", "quadrupole_coupling_size_MHz": 3.4, "highest_NQR_line_MHz": 1.01}, "O2": {"Vzz_1e21_V_per_m2": 5.36, "asymmetry": 0.02, "isotope": "17O", "quadrupole_coupling_size_MHz": 3.32, "highest_NQR_line_MHz": 0.996}}}, "structure": {"cell": {"a": 5.487, "b": 7.759, "c": 5.539}, "sites": [["La", "4e", 0, 0.25, 0.4943], ["Ga", "4a", 0, 0, 0], ["O", "4e", 0, 0.25, 0.9273], ["O", "8g", 0.25, 0.0394, 0.25]], "relaxed_in": "r²SCAN", "starting_structure": "a calculated one from the Materials Project"}, "measured": ["The measured quadrupole coupling of its Ga atoms is 2 MHz, for ⁶⁹Ga, by solid-state NMR, on a powder, for the crystal whose published structure has space group Pnma (Ash and Grandinetti, Magnetic Resonance in Chemistry, 2006)."], "ground_state": {"method": "r²SCAN", "program": "dft", "energy_above_hull_meV_per_atom": 0, "magnetic_order": "none"}, "notes_on_the_results": {"notes": ["Among the atoms of Ga, Vzz lies along 2 different directions.", "By Löwdin's projections, Ga's p orbital along the axis of Vzz holds 0.46 electrons, and the two across it 0.47 each on average. These counts move charge from anions to cations, so they compare only between sites with like neighbours, and to about 0.03 electron. In our tests an imbalance of under 0.2 electron followed the gradient poorly."]}, "run_times": {"this_property": ["r²SCAN single point with electric field gradients (10 atoms, 7×7×7 k-mesh): 7 s on 4 vCPUs (AMD EPYC).", "r²SCAN single point (10 atoms, 7×7×7 k-mesh): 12 s on 4 vCPUs (AMD EPYC).", "Together these used 76 vCPU-seconds."]}}